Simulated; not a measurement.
{"formula": "SrY2Ga6", "space_group": "P6/mmm", "property": "orbital make-up of the electronic states", "method": {"name": "r²SCAN, with Löwdin's projections of the states", "program": "our DFT code", "known_error": "In our tests on 61 crystals, our DFT code and VASP agreed within 0.05 eV on a centre and 1 point on a share nine times in ten, but another choice of orbitals often changes a share by 10 to 60% of itself, and typically moves a centre by 0.1 eV, or by 0.3 for an early metal's d and 0.7 for a metal's p."}, "notes": ["Our DFT code projects the states on free atoms' orbitals, made orthogonal by Löwdin's method, and our own script averages over energy, so counts and shares are approximate.", "A shell's centre is the mean energy of the middle 80% of its filled states, over all its element's atoms, and its marks are the means around their 10% and 90% points. Its count includes its share of the bonds, so a formally empty shell has one too.", "Energies are from the Fermi level, and states are counted down to −17 eV. A shell may have gaps between its marks, so its centre is a mean and needn't be a level. Weight in a distant band can pull a mark far out, and the centre too.", "Densities of states are of both spins, and are converged to about 5%, except beside narrow peaks and in dips. Those at the Fermi level are averaged over about 0.1 eV, so beside a steep edge they take in its tail.", "The rest of the states lies in shells that aren't named, such as most elements' outer s, or in no orbital, as between the atoms. Most metals' empty p shells aren't projected on, so their neighbours' counts and shares take in part of that weight.", "The empty d shell of Sr is projected on for the shares, and not for the counts.", "The d shells of Sr and Y are wide enough to take in part of the neighbours' states, so their weight in the filled states and at the Fermi level can be too high."], "values": {"filled_shells": {"Y 4d": {"electrons_per_atom": 1.9, "centre_eV": -1.89, "lower_mark_eV": -6.8, "upper_mark_eV": -0.2}, "Ga 4s": {"electrons_per_atom": 1.0, "centre_eV": -6.98, "lower_mark_eV": -9.2, "upper_mark_eV": -3.3}, "Ga 4p": {"electrons_per_atom": 2.5, "centre_eV": -2.59, "lower_mark_eV": -7.0, "upper_mark_eV": -0.6}}, "states_at_the_fermi_level_per_eV_per_atom": 0.39, "mean_states_per_eV_per_atom_in_ranges_from_the_fermi_level": {"−1.5 to 0 eV": 0.57, "−0.3 to 0 eV": 0.39, "0 to 0.3 eV": 0.33, "0 to 1.5 eV": 0.29}, "shares_at_the_fermi_level_percent": {"Y 4d": 44, "Ga 4p": 38, "Sr 4d": 13, "Ga 4s": 3, "the rest": 2}, "states_at_the_fermi_level_per_eV_per_atom_of_its_element": {"Sr 4d": 0.46, "Y 4d": 0.76, "Ga 4s": 0.017, "Ga 4p": 0.22}}, "structure": {"cell": {"a": 7.32, "c": 4.307}, "sites": [["Sr", "1a", 0, 0, 0], ["Y", "2c", "1/3", "2/3", 0], ["Ga", "6k", 0.3367, 0, 0.5]], "relaxed_in": "r²SCAN", "starting_structure": "a calculated one from the Alexandria database"}, "ground_state": {"method": "r²SCAN", "program": "our DFT code", "energy_above_hull_meV_per_atom": 33, "magnetic_order": "none"}, "notes_on_the_results": {"notes": ["Within 1.5 eV of the Fermi level the density of states, per eV and atom and averaged over about 0.1 eV, is highest (0.75) at −0.75 eV. It stays above half of that from −2.48 to −0.38 eV, which reaches beyond those 1.5 eV. Within 1.5 eV of the Fermi level it is lowest (0.18) at +1.45 eV."]}, "run_times": {"this_property": ["Our DFT code, r²SCAN single point with density of states, 2 runs (9 atoms, 288 k-points, 1,815-point k-mesh for the density of states): 12 to 13 s each on 16 vCPUs (AMD EPYC).", "Of these, the runs added for the analysis of the shells (methods run: r²SCAN) used 3.5 vCPU-minutes.", "Of these, the runs added for the analysis of the Fermi level (methods run: r²SCAN) used 3.2 vCPU-minutes.", "A calculation may also rest on runs that weren't added for it."]}}